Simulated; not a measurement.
{"material": "amorphous Hf₃₁Si₂₅Al₂₂Y₂₂ oxide", "family": "amorphous high-κ oxides", "design": {"base": "Al", "second": "Hf", "second_percent": 31, "third": "Si", "third_percent": 25, "fourth": "Y", "fourth_percent": 22, "nitrogen": 0}, "nominal_atomic_percent": {"Al": 7.91, "Hf": 11.15, "O": 64.03, "Si": 8.99, "Y": 7.91}, "method": "The learned potential PET-MAD-S 1.6 cooled 6 melts of about 100 atoms (starting temperature 4300 to 4500 K) at 94 to 99 K/ps, with its pressure corrected to DFT's, to 45% of their starting temperature, and then to 300 K in a few ps. r²SCAN+rVV10 then relaxed each glass's atoms and volume at 0 K. Springs kept the hot anions from pairing. So fast a quench leaves more disorder than a real glass has, and the composition may really crystallise or unmix. VASP then calculated the cells in r²SCAN+rVV10 at one k-point, without spin. A learned potential proposes how the ions follow a strain or a field, and directions in which it slides are pinned. That can leave one cell's modulus a fifth too high. The moduli are Voigt's averages, an upper bound. Neighbours are counted within 1.32 times the cation's usual distance to its three nearest anions, and their means are over the cations. The mean bond length averages each kind of bond's median. The formation energy is from the elements' crystals and molecules, with no correction. The electrons' responses are plain r²SCAN's. The spectrum is of independent electrons on a finer mesh, with the empty bands raised by HSE06's shift. Tauc's line is fitted where α is 30,000 to 200,000 per cm, and no gap is given where it ends well below the cells' lowest transitions. The index is at 633 nm, from ε∞ in a finite field, with that spectrum's dispersion.", "check_against_measurements": {"summary": "Against measurements on dense films and bulk glasses of oxides and oxynitrides, this method's mean error, and its root-mean-square error in a change, were: density 1% low and 5% (45 cases); Young's modulus 18% low and 21% (29 cases); index 1% high and 3% (34 cases); dielectric constant κ 3% low and 37% (76 cases); Tauc gap 13% low and 23% (31 cases, and 1 with no value). Over amorphous materials of all sorts, they were 1% high and 2% for 50 bond lengths, and 1% high and 13% for 53 coordination numbers. No formation energy or thermal conductivity was compared.", "properties": {"density": {"bar": "met", "least_change_taken_as_resolved": "12%"}, "Young's modulus": {"bar": "missed, with an error in a change of 21% (23% among films), against a bar of 11% and 64% for predicting no change", "least_change_taken_as_resolved": "26%"}, "refractive index": {"bar": "missed, with an error in a change of 4.1% among films, against a bar of 3.5% and 19% for predicting no change", "least_change_taken_as_resolved": "7%"}, "dielectric constant κ": {"bar": "missed, with an error in a change of 37% (45% among films), against a bar of 15% and 90% for predicting no change", "least_change_taken_as_resolved": "57%"}, "Tauc gap": {"bar": "missed, with an error in a change of 23%, against a bar of 9% and 39% for predicting no change", "least_change_taken_as_resolved": "26%"}, "mean bond length": {"bar": "missed, with an error in a change of 2.7% among films, against a bar of 2% and 22% for predicting no change", "least_change_taken_as_resolved": "4%"}, "mean coordination number": {"bar": "missed, with an error in a change of 13% (15% among films), against a bar of 10% and 69% for predicting no change", "least_change_taken_as_resolved": "17%"}}}, "density_g_per_cm3": {"mean": 5.602, "standard_error": 0.051, "cells": 6}, "youngs_modulus_gpa": {"mean": 106.709, "standard_error": 5.117, "cells": 6}, "refractive_index": {"mean": 1.849, "standard_error": 0.011, "cells": 4}, "static_dielectric_constant": {"mean": 12.534, "standard_error": 0.622, "cells": 4}, "tauc_gap_ev": {"mean": 5.907, "standard_error": 0.05, "cells": 4}, "mean_coordination": {"mean": 5.465, "standard_error": 0.052, "cells": 6}, "mean_bond_length_angstrom": {"mean": 2.022, "standard_error": 0.005, "cells": 6}, "formation_energy_ev_per_atom": {"mean": -3.464, "standard_error": 0.003, "cells": 6}, "neighbours": {"Al": {"O": {"number": 4.5, "median_distance_angstrom": 1.793}}, "Hf": {"O": {"number": 6.313, "median_distance_angstrom": 2.107}}, "O": {"Al": {"number": 0.56, "median_distance_angstrom": 1.793}, "Hf": {"number": 1.096, "median_distance_angstrom": 2.107}, "Si": {"number": 0.567, "median_distance_angstrom": 1.629}, "Y": {"number": 0.85, "median_distance_angstrom": 2.325}}, "Si": {"O": {"number": 4.056, "median_distance_angstrom": 1.629}}, "Y": {"O": {"number": 6.833, "median_distance_angstrom": 2.325}}}, "spectrum": {"note": "Near and below the gap it includes the defect states that so fast a quench leaves.", "photon_energy_ev": [4.9, 5.4, 5.9, 6.4, 6.9, 7.4, 7.9, 8.4, 8.9], "epsilon_2": [0.0, 0.0, 0.03, 0.221, 0.748, 1.637, 2.479, 3.144, 3.592]}, "notes_on_the_results": {"remarks": ["HSE06's highest filled and lowest empty levels at Γ, which may be a defect's, lie 5.49, 5.67, 5.63, 5.88 eV apart in the cells. It puts the six levels on each side of the gap 1.15 eV further apart, on average, than r²SCAN does.", "Tauc's line is fitted to the cells' mean r²SCAN spectrum of independent electrons, raised by that much, where α is 30,000 to 200,000 cm⁻¹. α first reaches 10,000 cm⁻¹ at 6.15 eV and 100,000 cm⁻¹ at 6.85 eV.", "The cells' own indices are 1.865, 1.819, 1.845, 1.867, and those cells' mean density is 5.578 g/cm³."]}, "run_times": ["melt and quench on the learned potential PET-MAD-S 1.6 (with VASP's single points, to correct its pressure), 6 runs (100 to 103 atoms): 5,615 to 7,184 s each on 4 vCPUs (AMD EPYC).", "r²SCAN+rVV10 relaxation in VASP, 6 runs (100 to 103 atoms): 289 to 721 s each on 16 vCPUs (AMD EPYC, Intel Xeon).", "r²SCAN response to a field in VASP, 4 runs (100 atoms): 1,105 to 2,549 s each on 16 vCPUs (AMD EPYC).", "r²SCAN+rVV10 force constants in VASP, 4 runs (100 atoms): 562 to 867 s each on 16 vCPUs (AMD EPYC).", "r²SCAN+rVV10 elastic constants in VASP, 6 runs (100 to 103 atoms): 742 to 1,368 s each on 16 vCPUs (AMD EPYC, Intel Xeon).", "HSE06 levels in VASP, 4 runs (100 atoms): 166 to 385 s each on 16 vCPUs (AMD EPYC).", "r²SCAN optical spectrum in VASP, 4 runs (100 atoms): 705 to 793 s each on 16 vCPUs (AMD EPYC)."]}